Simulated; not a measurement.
{"property": "core-level binding energies and their shifts (XPS)", "surface": "amorphous Si₃N₄ with 4.3 F and 4.3 NH per nm²", "species": "AlMe3 (trimethylaluminium), adsorbed whole. Its Al is bonded to 1 N of the surface.", "structure_from": "r²SCAN+rVV10 in our DFT code relaxed it, after a search with a learned potential. It's the lowest structure found in which the adsorbate stays whole, and its reactions, which may lead lower, weren't searched for. In that functional it lies at -1.07 eV from the clean slab and the free adsorbate.", "series": ["Core levels after adsorption of the methylaluminium chlorides on amorphous Si₃N₄ with 4.3 F and 4.3 NH per nm², changing the number of Cl", "Core levels after adsorption of compounds of Al on amorphous Si₃N₄ with 4.3 F and 4.3 NH per nm², changing the ligands", "Core levels after adsorption of the compounds MMe3 on amorphous Si₃N₄ with 4.3 F and 4.3 NH per nm², changing the central atom M"], "slab": "The slab was cut from a glass that learned NEP potentials quenched from the melt, and that r²SCAN+rVV10 relaxed to zero stress. Its lower part is held, and the cut bonds there are capped with H. The learned PET-MAD-S 1.6 annealed both the glass and the slab's top, and r²SCAN+rVV10 then chose among several forms. Here its cell has 31 Si, 41 N, 27 H, 5 F, Al and 3 C in all, on 1.16 nm², which makes 0.86 of the added species per nm². This is one patch of 1.2 nm² of one glass, whose sites differ from each other and from other patches'. Its top has tetrahedra that share an edge, which may be unusually reactive. The clean face is metastable, as a rearranged form of a slab of 95 atoms lies about 1.7 eV lower in r²SCAN+rVV10.", "definition": "A binding energy is the energy that takes one electron out of that atom's core shell, with the other electrons relaxed and the nuclei held, as in the main line of an X-ray photoelectron spectrum (XPS). It counts from the clean face's vacuum level, with the substrate's own lines held where they are on the clean face, as spectra are aligned in practice. A measured spectrum counts from the sample's Fermi level, and so lies several eV lower, so it's the distances between the lines here, the substrate's included, that compare with one. A shift is this line less the other, so that a positive one is a higher binding energy. Its initial-state part is the change in the depth of the shell's Kohn–Sham level without a hole, and its final-state part is the rest, which is negative where the hole is better screened. Satellites, multiplets and vibrations are left out.", "method": "Plane-wave PAW DFT in VASP 6.6.1, in r²SCAN, HSE06 and PBEsol, all on that one structure, with a cutoff of 450 eV, real-space projectors, Gaussian smearing of 0.05 eV, the Γ point, and the Coulomb kernel cut off across the vacuum. The PAW files are Si_GW, N_GW, H, F, Al_GW and C. Each energy is the difference of two self-consistent total energies, with and without the hole (ΔSCF). The hole is spherical and has no spin, and the rest of the core is frozen. The runs have no spin. The electron leaves the slab. Our own classical correction turns the thin slab, with a hole in every cell, into a thick solid with one hole. It treats the hole as a charge in a layered dielectric (after Komsa and Pasquarello, Phys. Rev. Lett. 110, 095505, 2013), whose permittivity is the slab's own answer to a field in r²SCAN. With a hole the bands' fillings are held, with few or no empty bands, so VASP's warnings of too few bands and of their order are expected. The energy is minimised until a step gains under 3 meV, or for at most 16 steps (twice, if those still gain over 30), in PBEsol from the ground state's orbitals, and then in each other functional from the last one's. That aims at the state which grows out of the ground state, though where the hole pulls an empty level down, electrons can drift into it. Charges are Bader's, from critic2, and count the hole's own. They're only a rough guide to a shift, since a hole makes its atom's basin swell, and the border between two atoms of one element moves easily. So a species' gain of Bader electrons overstates what the hole draws from the slab, most of all where its atom is bonded to the surface. A bond here is a distance within about 0.4 Å of the sum of two covalent radii.", "scale": "The calculation gives only differences, so each functional is made to match one measured line of each element, which no shift depends on: Al 2p3/2 at 72.7 eV from the Fermi level in aluminium (as given by Preobrajenski et al., 2021), with HSE06 made to match r²SCAN on AlCl3 gas instead; C 1s at 290.84 eV in CH4 gas (as given by Wang and Chong, 2025); N 1s at 405.52 eV in NH3 gas (as given by Jana and Herbert, 2023); Si 2p3/2 at 107.1 eV in SiH4 gas (our estimate from the 107.3 eV that Ozaki et al., 2016 give for Si 2p, which we take for the doublet's centre). ", "known_errors": "Our lab check was on OH, water and small molecules on oxides, half of them on TiO₂. r²SCAN missed 14 measured shifts between two lines of one element in one sample by 0.30 eV on average, or 11% of their mean size (HSE06 by 0.31 eV and PBEsol by 0.29 eV), and by 1.1 at most, and had the right sign in 14 of the 14 of 0.2 eV or more. It missed 4 distances between lines of unlike elements by 0.34 eV on average, or 0.16% (HSE06 by 0.26 eV and PBEsol by 0.53 eV), and by 0.5 at most. That met our own marks. It had no case like this one, with such a species on this sort of substrate, so these values' errors may be larger. The scale of Al is set in a metallic crystal, and carries over to other materials less well. On such scales r²SCAN's binding energies of gases were off from measurements by -0.1 to +0.1 eV for Sn, -1.2 to -0.3 eV for Ti, -1.1 to -0.3 eV for Cr, +0.3 to +0.4 eV for Fe and +0.2 to +0.9 eV for Co (at most 0.3%), and no other element was tested. A distance between such a line and another element's has that error too, and shifts between like compounds should be surer. On the molecules by which we chose the PAW files, r²SCAN's shifts differed on average from those of all-electron PySCF, whose whole core relaxes, by 0.15 eV for Al (6%; 6 molecules; 0.09 eV in the final-state part alone), 0.05 eV for C (1%; 10 molecules; 0.03 eV in the final-state part alone), 0.04 eV for N (1%; 8 molecules; 0.02 eV in the final-state part alone) and 0.18 eV for Si (7%; 6 molecules; 0.11 eV in the final-state part alone). In tests on a few insulators and semiconductors, a line moved by 0.03 eV on average and 0.16 at most with the holes twice as far apart, at the same coverage (21 holes, in PBEsol); by 0.03 eV on average and 0.10 at most with a thicker slab (9 holes, in PBEsol); by 0.01 eV on average and 0.08 at most with a finer k-mesh (15 holes, in PBEsol); by 0.03 eV on average and 0.13 at most with a cutoff of 600 eV and exact projectors (9 holes, in r²SCAN). Between our thin slabs of one compound, the distance of the substrate's own lines from each other varies by up to about 0.4 eV (0.7 in SrTiO₃). No shift of a surface species from a free molecule was checked against measurements, and such a one also has the error of the face's vacuum level. The lines are for this coverage, and include the field of the species in the other cells. In three PBEsol tests outside metals, a quarter of the coverage moved a line by 0.14 to 0.37 eV, or 14 to 27% of the species' change to the vacuum level. A line also depends on its structure: bonds 0.02 Å shorter moved one molecule's Hf 4f by 0.22 eV.", "substrate": {"about": "Its own lines are of a hole on one atom near the clean slab's middle, which is only 5 Å under its outermost atoms, moved by their initial-state shifts to the mean of that element's atoms there.", "binding_energy_eV": {"Si 2p3/2": {"r²SCAN": 107.01, "HSE06": 107.09, "PBEsol": 106.86}, "N 1s": {"r²SCAN": 402.81, "HSE06": 402.91, "PBEsol": 402.93}}, "standard_deviation_of_those_atoms'_levels_in_r²SCAN_eV": {"Si": 0.25, "N": 0.38}, "electronic_permittivity_in_the_slab's_middle_in_r²SCAN": 4.1, "change_of_the_vacuum_level_from_the_clean_face's_in_r²SCAN_eV": 0.95}, "lines": [{"line": "Al 2p3/2", "atom": "Al1", "which_is": "Al in AlMe3, bonded to 3 C, and to N of the surface", "atoms_like_it_with_itself": 1, "bond_lengths_ang": {"C": [1.97, 1.98, 1.98], "surface N": [2.09]}, "height_over_the_clean_face's_outermost_heavy_atom_ang": 1.2, "binding_energy_eV": {"r²SCAN": 76.75, "HSE06": 76.69, "PBEsol": 76.68}, "shifts": [{"from": "free AlMe3's Al bonded to 3 C", "eV": {"r²SCAN": -2.59, "HSE06": -2.62, "PBEsol": -2.64}, "initial-state_part_in_r²SCAN_eV": -1.34, "final-state_part_in_r²SCAN_eV": -1.25}], "in_r²SCAN": {"bader_charge_without_and_with_the_hole_e": [2.3, 2.37], "species'_gain_of_bader_electrons_with_the_hole": 0.17, "correction_for_the_hole's_images_already_included_eV": 2.76}}, {"line": "C 1s", "atom": "C2", "which_is": "C in AlMe3, bonded to 3 H and Al", "atoms_like_it_with_itself": 3, "bond_lengths_ang": {"H": [1.09, 1.1, 1.1], "Al": [1.98]}, "height_over_the_clean_face's_outermost_heavy_atom_ang": 1.5, "binding_energy_eV": {"r²SCAN": 287.49, "HSE06": 287.52, "PBEsol": 287.58}, "shifts": [{"from": "free AlMe3's C bonded to 3 H and Al", "eV": {"r²SCAN": -1.96, "HSE06": -1.96, "PBEsol": -1.97}, "initial-state_part_in_r²SCAN_eV": -1.0, "final-state_part_in_r²SCAN_eV": -0.96}], "in_r²SCAN": {"bader_charge_without_and_with_the_hole_e": [-0.59, -1.32], "species'_gain_of_bader_electrons_with_the_hole": 0.07, "range_of_the_like_atoms'_initial-state_shifts_from_this_one_eV": [-0.15, 0.26], "correction_for_the_hole's_images_already_included_eV": 2.83}}, {"line": "N 1s", "atom": "N3", "which_is": "surface N bonded to H and 2 Si, and to Al of the species", "atoms_like_it_with_itself": 1, "bond_lengths_ang": {"H": [1.02], "Si": [1.78, 1.8], "species Al": [2.09]}, "height_over_the_clean_face's_outermost_heavy_atom_ang": -0.8, "binding_energy_eV": {"r²SCAN": 403.46, "HSE06": 403.54, "PBEsol": 403.5}, "shifts": [{"from": "the substrate's own line", "eV": {"r²SCAN": 0.65, "HSE06": 0.63, "PBEsol": 0.57}, "initial-state_part_in_r²SCAN_eV": 0.4, "final-state_part_in_r²SCAN_eV": 0.25}], "in_r²SCAN": {"bader_charge_without_and_with_the_hole_e": [-2.03, -1.63], "correction_for_the_hole's_images_already_included_eV": 2.44}}], "agreement_of_the_functionals": {"shifts_whose_sign_they_agree_on": 3, "shifts_whose_sign_they_disagree_on": 0, "their_mean_span": "0.04 eV, or 3% of the shifts' mean size"}, "clean_face's_top_atoms'_binding_energies_in_r²SCAN_eV": ["N bonded to H and 2 Si, 1.8 Å deep: 403.38", "N bonded to 3 Si, 3.1 Å deep: 402.11", "N bonded to 3 Si, 2.1 Å deep: 403.18"], "structure": {"about": "In Å, with z along the outward normal. The atoms with lines are numbered, and the rest of the species and the slab's nearest atoms follow.", "cell_ang": [[10.728, 0.0, 0.0], [0.593, 10.854, 0.0], [0.0, 0.0, 22.0]], "atoms": ["Al1 0.00 0.00 0.00", "C2 -0.80 -1.78 0.35", "N3 0.68 -0.50 -1.92", "C -1.36 1.42 -0.21", "H -1.50 1.96 0.73", "H -2.33 0.97 -0.45", "H -1.12 2.19 -0.95", "H -1.63 -2.00 -0.34", "H -1.23 -1.85 1.35", "H -0.10 -2.62 0.27", "C 1.71 0.45 0.87", "H 2.48 -0.32 0.70", "H 2.12 1.40 0.52", "H 1.60 0.53 1.95", "H 0.94 -1.44 -1.61", "Si 1.91 0.24 -2.97", "Si -0.34 -0.57 -3.40", "H -2.75 1.84 -2.01", "N 0.69 0.59 -4.14", "F 1.14 3.55 -1.15", "N 0.13 -2.06 -4.09", "H -2.28 -3.66 -2.44", "N -3.06 2.09 -2.94", "N 2.78 -1.12 -3.68", "F -1.41 4.79 -2.09", "F -3.96 -1.55 -1.98", "N 0.09 3.11 -3.56", "N 2.66 1.73 -2.50", "F 1.16 -4.15 -2.05", "N -2.01 -0.26 -3.43", "N -2.27 -3.09 -3.28", "Si -3.05 -1.60 -3.29", "Si 1.61 3.15 -2.60", "Si 1.72 -2.05 -4.72", "Si -0.97 4.50 -3.58"]}, "run_times": ["the ground state of a slab in VASP, in PBEsol and then r²SCAN and then HSE06, with its answer to a field (108 atoms): 688 s on 16 vCPUs (Intel Xeon).", "a core hole of a slab in VASP, in PBEsol and then r²SCAN and then HSE06, 3 runs (108 atoms): 285 to 291 s each on 16 vCPUs (AMD EPYC)."]}